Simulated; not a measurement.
{"formula": "In3SbTe2", "space_group": "Immm", "property": "surface energy and work function", "of": {"face": "(0 1 1)", "termination": "half a plane of In, with Te at 0.95 Å, In at 1.89 Å and Sb at 2.76 Å beneath it as cut"}, "method": {"name": "r²SCAN+rVV10 on a slab", "program": "dft", "known_error": "In our r²SCAN tests, work functions were 0.2 eV too low on average and up to 0.7 (37 faces of 16 crystals), and five elements' mean surface energies within 21% of measurement; compounds' are untested."}, "notes": ["The surface stress is rough: in our test on one face of a metal, it went from 0.8 to 1.9 N/m with the mesh and the thickness.", "The cut leaves half of one plane on each side, and a face that ends in a whole plane can have very different values.", "The cut breaks 12.8 In–Te (3.05 to 3.12 Å) and 3.2 In–Sb (3.05 Å) bonds per nm², for the two new faces together.", "The slab is bare and stoichiometric. A learned potential (PET-OMat) chose its cut and starting positions, from which r²SCAN+rVV10 relaxed it. A reconstruction may have been missed, and no other thickness was tried.", "The values leave out spin–orbit coupling."], "caution": "The crystal's structure or ground state is in some doubt; see the notes after the results.", "structure": {"cell": {"a": 4.344, "b": 6.1, "c": 13.062}, "sites": [["In", "2a", 0, 0, 0], ["In", "4i", 0, 0, 0.3413], ["Sb", "2d", 0.5, 0, 0.5], ["Te", "4j", 0.5, 0, 0.1718]], "relaxed_in": "r²SCAN+rVV10", "starting_structure": "a calculated one from the Materials Project", "slab": {"atoms": 36, "thickness_A": 16.6, "surface_cell": {"a": 7.53, "b": 8.69, "gamma": 106.8}}}, "values": {"surface_energy_J_per_m2": 0.51, "work_function_eV": 4.42, "tensile_surface_stress_averaged_over_directions_N_per_m": 0.8, "outer_atoms_move_out_from_slab_middle_A": {"In": -0.05}}, "ground_state": {"method": "r²SCAN+rVV10", "program": "dft", "energy_above_hull_meV_per_atom": 43, "magnetic_order": "none"}, "notes_on_the_results": {"notes": ["Another cut of this face gives 0.54 J/m², as the mean of its two sides.", "The remaining notes are on the crystal's structure and ground state.", "Learned potentials relaxed some other structures of this formula and put them higher, and DFT didn't calculate them, so one may still be lower."]}, "run_times": {"this_property": ["The learned potential PET-OMat, first guess at the structure, which DFT may not use (6 atoms): 10 s on 4 vCPUs (AMD EPYC).", "The learned potential PET-OMat, screening and relaxations of candidate slabs, 3 runs (at most 112 atoms): from 31 s (1 face) to 4.1 min (14 faces) on 16 vCPUs (AMD EPYC), summing to 5.3 min.", "r²SCAN+rVV10 relaxation in a fixed cell, 5 runs (cell with vacuum): from 20 s (12 atoms, 54 k-points, 6 steps) to 85 s (36 atoms, 25 k-points, 6 steps) on 16 vCPUs (AMD EPYC), summing to 3.7 min.", "r²SCAN+rVV10 single point, 9 runs: from 15 s (12 atoms, 117 k-points, cell with vacuum) to 1.7 min (36 atoms, 56 k-points, cell with vacuum) on 16 vCPUs (AMD EPYC), summing to 6.2 min.", "r²SCAN+rVV10 single point (6 atoms, 1,430 k-points): 1.7 min on 4 vCPUs (Intel Xeon 6975P-C).", "Together these used 4.2 vCPU-hours.", "These runs were for 5 cuts of its faces together."]}}